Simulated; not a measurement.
{"formula": "MnCoZn", "space_group": "P3m1", "property": "relaxed structure and formation energy", "method": {"name": "r²SCAN", "program": "dft", "known_error": "On magnetic metals in our tests, it missed measured formation enthalpies by 0.08 eV per atom and volumes by 2% on average. Its competing phases and elements may have used any of our builds. Put on one zero, their energies agreed within 0.13 meV per atom in nine of ten, but about one magnetic run in fifty ended in another state."}, "notes": ["A learned potential took the relaxation's first steps, and DFT finished it. No distortion of lower symmetry was looked for, except any that an order of spins or orbitals brings, so the crystal may be unstable against one.", "The hull is built from a list of measured and predicted phases of these elements, in the same method. Most of those were relaxed by a learned potential and then loosely by DFT, which in a few left the potential's cell as it was.", "In our tests the cohesive energies of 22 transition metals missed by 0.4 eV per atom on average, and a compound carries its elements' errors in proportion.", "The states at the Fermi level are averaged over about 0.1 eV.", "The formation energy is relative to antiferromagnetic δ-Mn (lower in r²SCAN than its usual form), ferromagnetic fcc Co (lower in r²SCAN than its usual form) and hcp Zn.", "Our list of phases has no other structure of this formula, so none was compared.", "r²SCAN puts the magnetic metals Cr, Fe and Co too low in energy beside many of their compounds, so one that has been made can seem unstable, most of all where that element is among its competing phases. In our tests, the formation energies of CoSb, Co₂P, Zr₂Co, HfCo₂, FeGe, FeSi and Cr₃Si lay about 0.1 to 0.2 eV per atom above measured ones, but those of Pt's alloys with Cr or Fe (CrPt₃, FePt, FePt₃ and Fe₃Pt) lay about as far below.", "r²SCAN can give a metal moments that are too large, or that the real one lacks, and can choose the wrong order.", "r²SCAN's large moments on Mn made several metals' volumes over 5% too large in our tests."], "values": {"formation_energy_eV_per_atom": -0.04, "energy_above_hull_meV_per_atom": 113, "cohesive_energy_eV_per_atom": 3.18, "band_gap_eV": 0.0, "states_at_fermi_level_per_eV_per_atom": 0.63, "unenhanced_sommerfeld_coefficient_mJ_per_K2_per_mol_of_atoms": 1.47, "density_g_per_cm3": 7.8, "volume_Å3_per_atom": 12.73, "magnetic_order": "ferromagnetic", "kind_of_order_is_decided_in_this_method": true, "net_moment_μB_per_formula_unit": 5.16, "dimensions_of_bonding": 3, "is_polar": true, "nearest_neighbours_Å": {"Co–Zn": 2.52, "Mn–Co": 2.52}, "neighbours": {"Mn": "6 Co (3 at 2.52 and 3 at 2.99 Å), 2 Mn at 2.57 Å and 6 Zn (3 at 2.59 and 3 at 2.86 Å)", "Co": "6 Mn (3 at 2.52 and 3 at 2.99 Å), 6 Zn (3 at 2.52 and 3 at 2.98 Å) and 2 Co at 2.57 Å", "Zn": "6 Co (3 at 2.52 and 3 at 2.98 Å), 2 Zn at 2.57 Å and 6 Mn (3 at 2.59 and 3 at 2.86 Å)"}, "lowest_mixture_of_other_formulas": [{"formula": "MnCoZn2", "space_group": "I4/mmm", "share_of_atoms": 0.667, "formation_energy_eV_per_atom": -0.135, "structure_is_from": "Alexandria"}, {"formula": "MnCo2", "space_group": "Cmmm", "share_of_atoms": 0.167, "formation_energy_eV_per_atom": -0.151, "structure_is_from": "our own calculations"}, {"formula": "Mn2Co", "space_group": "I4/mmm", "share_of_atoms": 0.167, "formation_energy_eV_per_atom": -0.227, "structure_is_from": "our own calculations"}], "energy_above_that_mixture_meV_per_atom": 113}, "structure": {"cell": {"a": 4.143, "c": 2.569}, "sites": [["Mn", "1a", 0, 0, 0], ["Co", "1b", "1/3", "2/3", 0.303], ["Zn", "1c", "2/3", "1/3", 0.6127]], "relaxed_in": "r²SCAN", "before_relaxation": {"source": "a calculated one from the Alexandria database", "space_group": "P3m1", "cell": {"a": 4.117, "c": 2.543}, "sites": [["Mn", "1a", 0, 0, 0], ["Co", "1b", "1/3", "2/3", 0.2702], ["Zn", "1c", "2/3", "1/3", 0.6133]]}}, "run_times": {"relaxation_and_ground_state": ["The learned potential PET-OMat, first guess at the structure, which DFT may not use (3 atoms): 7 s on 4 vCPUs (AMD EPYC).", "r²SCAN single point, 10 runs (spin-polarised): from 7 s (3 atoms, 243 k-points) to 25 s (6 atoms, 800 k-points, light settings) on 4 vCPUs (Intel Xeon), summing to 2.7 min.", "r²SCAN single point, 7 runs (spin-polarised): from 5 s (6 atoms, 750 k-points, light settings) to 54 s (12 atoms, 576 k-points) on 16 vCPUs, summing to 2.0 min.", "r²SCAN relaxation (3 atoms, 1,125 k-points, spin-polarised, 9 steps): 38 s on 4 vCPUs (Intel Xeon).", "r²SCAN relaxation, 4 runs (spin-polarised): from 8 s (6 atoms, 486 k-points, 7 steps) to 46 s (3 atoms, 6,561 k-points, 6 steps) on 16 vCPUs, summing to 1.7 min.", "r²SCAN single point with band energies (3 atoms, 6,561 k-points, bands at 606 k-points, spin-polarised): 30 s on 16 vCPUs (Intel Xeon).", "Together these used 81 vCPU-minutes."]}}